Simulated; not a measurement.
{"formula": "PdC10N2H8Cl4", "space_group": "P-1", "property": "electric field gradients and quadrupole couplings", "method": {"name": "r²SCAN+rVV10", "program": "dft", "known_error": "In our tests on 74 crystals, 83 quadrupole couplings of various elements lay typically 10% from the measured ones, and within 25% four times in five, though small ones can be far off."}, "notes": ["The gradients are for atoms at rest. Vzz is the tensor's principal value of largest size. A coupling is the size of eQVzz/h, for the isotope's tabulated quadrupole moment Q (Stone, IAEA, INDC(NDS)-0833, 2021). A site's number counts its element's sites in the structure's order.", "Our tests had no ²H, and no ¹⁴N in a molecule. Where water or a CH₃, NH₃ or NH₄ group turns, a measured coupling is an average, and can be far smaller.", "The remaining notes are on the crystal's structure and ground state.", "In a crystal of molecules, the gap in r²SCAN+rVV10 was typically 35 to 45% narrower than by G₀W₀ in our tests."], "caution": "Some of these results are doubtful; see the notes after them.", "structure": {"cell": {"a": 3.805, "b": 7.792, "c": 11.361, "alpha": 107.31, "beta": 91.93, "gamma": 98.23}, "sites": [["N", "2i", 0.0406, 0.0964, 0.8542], ["H", "2i", 0.013, 0.5202, 0.2181], ["H", "2i", 0.128, 0.6634, 0.0514], ["H", "2i", 0.2028, 0.8616, 0.7469], ["H", "2i", 0.3257, 0.9806, 0.5701], ["Pd", "1a", 0, 0, 0], ["C", "2i", 0.0236, 0.7352, 0.1365], ["C", "2i", 0.0394, 0.3429, 0.7701], ["C", "2i", 0.1575, 0.9967, 0.7497], ["C", "2i", 0.1731, 0.2414, 0.6641], ["C", "2i", 0.2269, 0.0648, 0.652], ["Cl", "2i", 0.2781, 0.3362, 0.5479], ["Cl", "2i", 0.3603, 0.2641, 0.1209]], "relaxed_in": "r²SCAN+rVV10", "starting_structure": "a measured one from the Crystallography Open Database"}, "values": {"sites": {"N": {"Vzz_1e21_V_per_m2": -4.29, "asymmetry": 0.03, "isotope": "14N", "quadrupole_coupling_size_MHz": 2.12, "highest_NQR_line_MHz": 1.61}, "H1": {"Vzz_1e21_V_per_m2": 2.71, "asymmetry": 0.07, "isotope": "2H", "quadrupole_coupling_size_MHz": 0.188, "highest_NQR_line_MHz": 0.144}, "H2": {"Vzz_1e21_V_per_m2": 2.76, "asymmetry": 0.08, "isotope": "2H", "quadrupole_coupling_size_MHz": 0.191, "highest_NQR_line_MHz": 0.147}, "H3": {"Vzz_1e21_V_per_m2": 2.74, "asymmetry": 0.09, "isotope": "2H", "quadrupole_coupling_size_MHz": 0.189, "highest_NQR_line_MHz": 0.146}, "H4": {"Vzz_1e21_V_per_m2": 2.92, "asymmetry": 0.07, "isotope": "2H", "quadrupole_coupling_size_MHz": 0.202, "highest_NQR_line_MHz": 0.155}, "Pd": {"Vzz_1e21_V_per_m2": null}, "C1": {"Vzz_1e21_V_per_m2": -3.02, "asymmetry": 0.99}, "C2": {"Vzz_1e21_V_per_m2": 2.85, "asymmetry": 0.4}, "C3": {"Vzz_1e21_V_per_m2": 3.08, "asymmetry": 1.0}, "C4": {"Vzz_1e21_V_per_m2": -3.88, "asymmetry": 0.24}, "C5": {"Vzz_1e21_V_per_m2": 2.3, "asymmetry": 0.21}, "Cl1": {"Vzz_1e21_V_per_m2": 35.1, "asymmetry": 0.16, "Vzz_axis": "towards a neighbouring C", "isotope": "35Cl", "quadrupole_coupling_size_MHz": 69.4, "highest_NQR_line_MHz": 34.9}, "Cl2": {"Vzz_1e21_V_per_m2": 18.1, "asymmetry": 0.05, "Vzz_axis": "towards a neighbouring Pd", "isotope": "35Cl", "quadrupole_coupling_size_MHz": 35.8, "highest_NQR_line_MHz": 17.9}}}, "ground_state": {"method": "r²SCAN+rVV10", "program": "dft", "energy_above_hull_meV_per_atom": 279, "magnetic_order": "none"}, "notes_on_the_results": {"notes": ["In 10²¹ V/m², Vzz comes out as −15.0 (asymmetry 0.06) at Pd. That isn't given as a value, since it's what is left of large parts that cancel, on which our codes have disagreed.", "By Löwdin's projections, Cl1's p orbital along the axis of Vzz holds 1.26 electrons, and the two across it 1.93 each on average; Cl2's p orbital along the axis of Vzz holds 1.65 electrons, and the two across it 1.95 each on average. These counts move charge from anions to cations, so they compare only between sites with like neighbours, and to about 0.03 electron. In our tests such counts followed large changes of a gradient, but not always those of about 10%.", "Where the asymmetry is near 1, Vzz's sign and axis say little."]}, "run_times": {"this_property": ["r²SCAN+rVV10 single point with electric field gradients (25 atoms, 150 k-points): 12 s on 16 vCPUs (AMD EPYC).", "r²SCAN+rVV10 single point (25 atoms, 150 k-points): 17 s on 16 vCPUs (AMD EPYC).", "Together these used 7.7 vCPU-minutes."]}}